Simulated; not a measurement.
{"formula": "Rb3P", "space_group": "P6_3/mmc", "property": "orbital make-up of the electronic states", "method": {"name": "r²SCAN+rVV10, with Löwdin's projections of the states", "program": "our DFT code", "known_error": "In our tests on 61 crystals, our DFT code and VASP agreed within 0.05 eV on a centre and 1 point on a share nine times in ten, but another choice of orbitals often changes a share by 10 to 60% of itself, and typically moves a centre by 0.1 eV, or by 0.3 for an early metal's d and 0.7 for a metal's p."}, "notes": ["Our DFT code projects the states on free atoms' orbitals, made orthogonal by Löwdin's method, and our own script averages over energy, so counts and shares are approximate.", "A shell's centre is the mean energy of the middle 80% of its filled states, over all its element's atoms, and its marks are the means around their 10% and 90% points. Its count includes its share of the bonds, so a formally empty shell has one too.", "Energies are from the valence-band top, and states are counted down to −17 eV. A shell may have gaps between its marks, so its centre is a mean and needn't be a level. Weight in a distant band can pull a mark far out, and the centre too.", "The shares of the highest filled and the lowest empty state are means over any states that are degenerate with them. Those within 0.3 eV can differ, since a flatter band nearby can outweigh that state.", "These states are calculated without spin–orbit coupling, which would split Rb 4p."], "caution": "Some of these results are doubtful; see the notes after them.", "structure": {"cell": {"a": 5.908, "c": 10.427}, "sites": [["Rb", "2b", 0, 0, 0.25], ["Rb", "4f", "1/3", "2/3", 0.5814], ["P", "2c", "1/3", "2/3", 0.25]], "relaxed_in": "r²SCAN+rVV10", "starting_structure": "a calculated one from the Alexandria database"}, "values": {"filled_shells": {"Rb 4p": {"electrons_per_atom": 6.0, "centre_eV": -12.38, "lower_mark_eV": -12.8, "upper_mark_eV": -12.0}, "P 3p": {"electrons_per_atom": 4.8, "centre_eV": -0.41, "lower_mark_eV": -0.9, "upper_mark_eV": -0.1}}, "shares_within_0.3_eV_of_the_valence_band_top_percent": {"P 3p": 89, "the rest": 11}, "shares_within_0.3_eV_of_the_conduction_band_bottom_percent": {"P 3p": 15, "the rest": 85}, "shares_of_the_highest_filled_state_percent": {"P 3p": 94, "the rest": 6}, "shares_of_the_lowest_empty_state_percent": {"the rest": 100}}, "ground_state": {"method": "r²SCAN+rVV10", "program": "our DFT code", "energy_above_hull_meV_per_atom": 0, "magnetic_order": "none"}, "notes_on_the_results": {"notes": ["The highest energy at which Rb 4p holds most of the states is −11.92 eV, and the next band begins 3.85 eV above that.", "The rest of the states lies in shells that aren't named, such as most elements' outer s, or in no orbital, as between the atoms. At the conduction-band bottom it is so large that the named shells are a poor description. Most metals' empty p shells aren't projected on, so their neighbours' counts and shares take in part of that weight.", "The remaining notes are on the crystal's structure and ground state.", "In r²SCAN+rVV10, a gap as narrow as this crystal's is often half the real one, or less."]}, "run_times": {"this_property": ["Our DFT code, r²SCAN+rVV10 single point with density of states (8 atoms, 108 k-points, 726-point k-mesh for the density of states): 10 s on 16 vCPUs (Intel Xeon)."]}}